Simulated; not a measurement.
{"title": "H₂(g) + Cl* → H* + HCl(g), at a surface Si atom on Cl-covered Si(001)-2×1, with one C atom just under the site", "sort": "exchange with a surface group", "process": "epitaxy on Si from the vapour, or its doping, pretreatment or contamination", "equation": "H₂(g) + Cl* → H* + HCl(g)", "surface": "Cl-covered Si(001)-2×1, with one C atom just under the site: rows of dimers, eight to a cell. Each dangling bond bears Cl. The site is a surface Si atom. In the equation, * marks a group on the surface.", "molecules": ["hydrogen"], "series": [{"series": "exchange with a surface group, as a guest atom changes (reaction: H₂(g) + Cl* → H* + HCl(g); crystal: Si; face: (001)-2×1; cover of the other sites: Cl; at a surface Si atom)", "what_changes": "a guest atom", "here": "with one C atom just under the site"}, {"series": "exchange with a surface group, as the reaction changes (crystal: Si; face: (001)-2×1; cover of the other sites: Cl; a guest atom: with one C atom just under the site; at a surface Si atom)", "what_changes": "the reaction", "here": "H₂(g) + Cl* → H* + HCl(g)"}], "method": {"slab": "The slab has 7 atomic layers, and was built at the bulk's r²SCAN+rVV10 lattice constants. Its lowest two layers are held, as is the underside's ending of H. The top's reconstruction and cover were chosen, and weren't tested against others. For this record DFT relaxed all but the 64 held atoms of the slab's 160 (Si₁₁₁CH₃₂Cl₁₆), in a periodic cell of 15.37 by 15.37 Å at 90° (2.36 nm²) that is 25 Å high.", "dft": "Plane-wave PAW DFT in our DFT code, with a cutoff of 510 eV (around which the plane waves fade out), the single k-point (0.25, 0.25), Gaussian smearing of 0.02 eV and a dipole correction. Each gas is one molecule in a box, at the same cutoff. Structures were converged on r²SCAN+rVV10's own forces, to 0.03 eV/Å unless a doubt says otherwise, by our optimiser, in which a learned potential only chooses the next point. Each energy is then a single point with a search for lower electronic states, magnetic ones included. The values in HSE06-D3(BJ), rev-vdW-DF2, RPBE and ωB97M-V are such single points on r²SCAN+rVV10's structures, and not those methods' own minima or saddles. RPBE has no dispersion term, so can put a state that dispersion binds, as it does a large adsorbed molecule, far too high.", "search": "Paths were searched with the potential PET-MAD (PET-MAD-S 1.6, learned from r²SCAN without spin), with D3(BJ) added. From 1 choice of reacting atoms it relaxed 104 poses with the bonds half made, tried to climb from 10 of them to saddles, and drove the bonds from 10 other starts, and found 20 paths, repeats included. One of the lowest paths was then tried in DFT. Each saddle has a negative curvature in DFT, and was followed down on both sides. A lower path, or another reaction altogether, may exist. Any barrier between the gas and the path's start wasn't searched for in DFT.", "clusters": "A value “on a cluster” is the slab's in ωB97M-V, plus the named method's less ωB97M-V's on CH11ClSi3, which is cut from each structure around the reacting atoms, with H on its 9 cut bonds. A gas is its own cluster. Those runs are our DFT code's, all-electron and scalar-relativistic, with the functionals in x2c-TZVPPall with added diffuse functions, and with no counterpoise correction. CCSD(T) is on restricted Hartree–Fock orbitals, with a frozen core and frozen natural orbitals, in x2c-TZVPPall, and MP2 adds the step to x2c-QZVPPall with diffuse functions, without extrapolating. Whatever the cluster leaves out, such as most of a molecule's binding by dispersion, stays the hybrid's. As a test of the cut, the change from r²SCAN+rVV10 to ωB97M-V in the barrier differs by 0.06 eV between cluster and slab, or 3% of that value.", "zero_point_terms": "They are harmonic, from the vibrations of 7 atoms at and around the reacting bonds, with all the others held. Each is for r²SCAN+rVV10's own states, and needn't suit a method whose value is between others.", "warnings": "The optimiser's points go through the program's interface for dynamics, which can warn of a trajectory's energy whenever the search jumps to an unrelated structure. A real change of electronic state at a given structure shows against its single point, and is then listed as a doubt."}, "known_errors": ["This sort of step hasn't been checked against measurements. Where 17 of our saddles' energies from the gas were set against experiments, mostly for small molecules on silicon and metals, r²SCAN+rVV10 was off by 0.38 eV on average (70% of their mean size), and too low in 16. On the same structures the error was 0.30 eV (55%) in rev-vdW-DF2, 0.28 eV (51%) in RPBE.", "In 94 random steps of this kind, a second search with two to four times the tries found a path more than 0.1 eV lower, or one with no barrier, in 6, where barriers averaged 1.0 eV. Six slower ones hadn't ended, and neither search can find a mechanism that wasn't among its routes.", "On our structures, mostly of non-metals, VASP's single points repeated 133 of r²SCAN+rVV10's barriers to 0.008 eV on average (1% of their mean size), and 159 reaction energies to 0.012 eV (1%). A finer k-mesh moved such values by under 0.01 eV on average (under 1%), and by 0.17 eV at most.", "Energies are electronic ones, extrapolated to no smearing, with no zero-point, thermal or entropy terms and no spin–orbit coupling. They hold for this slab and coverage, and the slab's size wasn't varied for this case."], "reacting_bonds": {"site_and_mechanism": "the two bonds swap partners", "bonds_to_form": ["H161–Si11", "H162–Cl159"], "bonds_to_break": ["H161–H162", "Si11–Cl159"]}, "outcome": "One saddle was found on the path.", "values": [{"quantity": "barrier", "definition": "The energy of the saddle less that of the path's start.", "eV": {"r²SCAN+rVV10": 1.92, "CCSD(T) on a cluster": 2.11, "HSE06-D3(BJ)": 1.91, "rev-vdW-DF2": 1.87, "RPBE": 2.24, "ωB97M-V": 2.04}, "agreement": "The slab's 4 methods with dispersion span 0.17 eV, or 9% of r²SCAN+rVV10's value.", "zero_point_term_to_add_eV": {"r²SCAN+rVV10": 0.05}}, {"quantity": "saddle's energy from the gas", "definition": "The energy of the saddle less that of the reactants apart. It's negative where the saddle lies below the gas's level.", "eV": {"r²SCAN+rVV10": 1.89, "CCSD(T) on a cluster": 2.07, "HSE06-D3(BJ)": 1.86, "rev-vdW-DF2": 1.83, "RPBE": 2.25, "ωB97M-V": 2.0}, "agreement": "The slab's 4 methods with dispersion agree on the sign, and span 0.17 eV, or 9% of r²SCAN+rVV10's value. RPBE, without dispersion, has the same sign as r²SCAN+rVV10.", "zero_point_term_to_add_eV": {"r²SCAN+rVV10": 0.09}}, {"quantity": "reverse barrier", "definition": "The energy of the saddle less that of the path's end.", "eV": {"r²SCAN+rVV10": 1.3, "CCSD(T) on a cluster": 1.55, "HSE06-D3(BJ)": 1.34, "rev-vdW-DF2": 1.26, "RPBE": 1.83, "ωB97M-V": 1.45}, "agreement": "The slab's 4 methods with dispersion span 0.19 eV, or 15% of r²SCAN+rVV10's value.", "zero_point_term_to_add_eV": {"r²SCAN+rVV10": -0.02}}, {"quantity": "adsorption energy", "definition": "The energy of the path's start less that of the reactants apart. It's negative where the gas binds, before it reacts. Only places near the reacting sites were searched.", "eV": {"r²SCAN+rVV10": -0.03, "CCSD(T) on a cluster": -0.04, "HSE06-D3(BJ)": -0.05, "rev-vdW-DF2": -0.04, "RPBE": 0.01, "ωB97M-V": -0.04}, "agreement": "The slab's 4 methods with dispersion agree on the sign, and span 0.02 eV.", "zero_point_term_to_add_eV": {"r²SCAN+rVV10": 0.03}}, {"quantity": "reaction energy", "definition": "The energy of the products apart less that of the reactants apart. It's negative where the step releases energy. The surface after was relaxed from this path's end, and may not be in its lowest form.", "eV": {"r²SCAN+rVV10": 0.74, "CCSD(T) on a cluster": 0.67, "HSE06-D3(BJ)": 0.7, "rev-vdW-DF2": 0.72, "RPBE": 0.39, "ωB97M-V": 0.7}, "agreement": "The slab's 4 methods with dispersion agree on the sign, and span 0.04 eV, or 5% of r²SCAN+rVV10's value. RPBE, without dispersion, has the same sign as r²SCAN+rVV10.", "zero_point_term_to_add_eV": {"r²SCAN+rVV10": 0.09}}, {"quantity": "reaction energy before anything leaves", "definition": "The energy of the path's end less that of the reactants apart.", "eV": {"r²SCAN+rVV10": 0.59, "CCSD(T) on a cluster": 0.52, "HSE06-D3(BJ)": 0.52, "rev-vdW-DF2": 0.57, "RPBE": 0.42, "ωB97M-V": 0.55}, "agreement": "The slab's 4 methods with dispersion agree on the sign, and span 0.07 eV, or 12% of r²SCAN+rVV10's value. RPBE, without dispersion, has the same sign as r²SCAN+rVV10.", "zero_point_term_to_add_eV": {"r²SCAN+rVV10": 0.11}}, {"quantity": "desorption energy of what leaves", "definition": "The energy of the products apart less that of the path's end. It includes the surface's relaxation afterwards, and no barrier to it was searched for.", "eV": {"r²SCAN+rVV10": 0.15, "CCSD(T) on a cluster": 0.15, "HSE06-D3(BJ)": 0.18, "rev-vdW-DF2": 0.15, "RPBE": -0.03, "ωB97M-V": 0.15}, "agreement": "The slab's 4 methods with dispersion agree on the sign, and span 0.03 eV, or 20% of r²SCAN+rVV10's value.", "zero_point_term_to_add_eV": {"r²SCAN+rVV10": -0.02}}], "rate_constants": {"about": "log₁₀ of rates in s⁻¹ over one saddle at one site, by harmonic transition-state theory. Each takes its method's energies, and r²SCAN+rVV10's quantum vibrations of the atoms that the zero-point terms cover, with those under 50 cm⁻¹ raised to that. The spread is that of the methods with dispersion. It isn't the whole error, since tunnelling, other paths, anharmonic motion and the other atoms' entropy are left out. None is given where a barrier is too low for the theory, or from a molecule that the method binds by under 3kT. They haven't been checked against measurements, and aren't rates of growth or etching.", "tables": [{"of": "From the gas over the saddle. It's for a free site and an ideal gas at 1 Torr, and holds while adsorbed molecules mostly desorb again. None is given where they would mostly fill the site.", "rates": [{"celsius": 400, "log10_per_second": {"r²SCAN+rVV10": -10.4, "CCSD(T) on a cluster": -11.8, "HSE06-D3(BJ)": -10.2, "rev-vdW-DF2": -10.0, "RPBE": -13.1, "ωB97M-V": -11.2}, "spread_in_decades": 1.8}, {"celsius": 600, "log10_per_second": {"r²SCAN+rVV10": -7.1, "CCSD(T) on a cluster": -8.2, "HSE06-D3(BJ)": -6.9, "rev-vdW-DF2": -6.8, "RPBE": -9.2, "ωB97M-V": -7.7}, "spread_in_decades": 1.4}, {"celsius": 800, "log10_per_second": {"r²SCAN+rVV10": -5.0, "CCSD(T) on a cluster": -5.9, "HSE06-D3(BJ)": -4.9, "rev-vdW-DF2": -4.7, "RPBE": -6.7, "ωB97M-V": -5.5}, "spread_in_decades": 1.2}, {"celsius": 1000, "log10_per_second": {"r²SCAN+rVV10": -3.6, "CCSD(T) on a cluster": -4.3, "HSE06-D3(BJ)": -3.4, "rev-vdW-DF2": -3.3, "RPBE": -5.0, "ωB97M-V": -4.0}, "spread_in_decades": 1.0}]}]}, "states": {"about": "All of these are r²SCAN+rVV10's, unless a key names another method. An atom's number is its place in the cell, and a bonded neighbour is any atom within about 1.3 times the sum of the covalent radii, which at a saddle can be a mere contact. Energies count from the surface before the step, with any arriving gas far away. An imaginary wavenumber is from DFT's curvature along a direction that the optimiser's model gave, so its size is a lower limit. Stiff vibrations are the harmonic ones above 1300 cm⁻¹, of the atoms around the reacting bonds alone. Bader's charges are left out where their basins were doubtful, and on a slab with covalent bonds between like atoms, where their signs can mislead. Löwdin's are on another scale, and are too positive by the electrons that their orbitals miss, as their mean shows. A slab's gap and edges are those of the whole thin slab at its k-points, surface states and underside included, so they aren't the material's own. Those points omit Γ, so they can overstate even the slab's gap, and serve only to compare states. Where a molecule has no bound empty level, its LUMO is a state of its box. The dipole is the whole cell's, and is positive where its positive end is on top.", "in_order": [{"state": "the surface before the step", "is": "a minimum", "lengths_Å": {"Si11–Cl159": 2.06}, "bonded_neighbours_Å": {"Si11": "C23 1.97, Cl159 2.06, Si27 2.39, Si12 2.44", "Cl159": "Si11 2.06"}, "loewdin_charges_e": {"Si11": 0.59, "Cl159": -0.2, "mean of all atoms": 0.04}, "gap_eV": {"r²SCAN+rVV10": 1.71, "HSE06-D3(BJ)": 2.18}, "band_edges_from_the_vacuum_eV": {"r²SCAN+rVV10": {"highest_filled": -6.35, "lowest_empty": -4.64}, "HSE06-D3(BJ)": {"highest_filled": -6.69, "lowest_empty": -4.51}}, "dipole_e_Å": -1.19}, {"state": "the arriving gas", "is": "a molecule of H₂", "lengths_Å": {"H161–H162": 0.74}, "stiff_vibrations_per_cm": [4431], "bonded_neighbours_Å": {"H161": "H162 0.74", "H162": "H161 0.74"}, "loewdin_charges_e": {"H161": 0.04, "H162": 0.04, "mean of all atoms": 0.04}, "homo_lumo_gap_eV": {"r²SCAN+rVV10": 10.91, "HSE06-D3(BJ)": 11.48}}, {"state": "the path's start", "is": "a minimum", "energy_eV": -0.03, "lengths_Å": {"H161–Si11": 4.89, "H162–Cl159": 3.56, "H161–H162": 0.74, "Si11–Cl159": 2.06}, "stiff_vibrations_per_cm": [4418], "bonded_neighbours_Å": {"Si11": "C23 1.97, Cl159 2.06, Si27 2.39, Si12 2.44", "Cl159": "Si11 2.06", "H161": "H162 0.74", "H162": "H161 0.74"}, "loewdin_charges_e": {"Si11": 0.59, "Cl159": -0.2, "H161": 0.04, "H162": 0.04, "mean of all atoms": 0.04}, "gap_eV": {"r²SCAN+rVV10": 1.71, "HSE06-D3(BJ)": 2.18}, "dipole_e_Å": -1.19}, {"state": "the saddle", "is": "a saddle", "energy_eV": 1.89, "lengths_Å": {"H161–Si11": 1.68, "H162–Cl159": 1.7, "H161–H162": 0.9, "Si11–Cl159": 2.67}, "angles_deg": {"H162–H161–Si11": 86, "Cl159–Si11–H161": 68, "H161–H162–Cl159": 162, "Si11–Cl159–H162": 44}, "imaginary_wavenumber_per_cm": 594, "stiff_vibrations_per_cm": [1429, 2292], "bonded_neighbours_Å": {"Si11": "H161 1.68, H162 1.85, C23 1.94, Si27 2.38, Si12 2.43, Cl159 2.67", "Cl159": "Si11 2.67", "H161": "H162 0.90, Si11 1.68", "H162": "H161 0.90, Si11 1.85"}, "loewdin_charges_e": {"Si11": 0.6, "Cl159": -0.39, "H161": 0.03, "H162": 0.2, "mean of all atoms": 0.04}, "gap_eV": {"r²SCAN+rVV10": 1.65, "HSE06-D3(BJ)": 2.13}, "dipole_e_Å": -1.14}, {"state": "the path's end", "is": "a minimum", "energy_eV": 0.59, "lengths_Å": {"H161–Si11": 1.48, "H162–Cl159": 1.28, "H161–H162": 2.52, "Si11–Cl159": 4.33}, "stiff_vibrations_per_cm": [2220, 2916], "bonded_neighbours_Å": {"Si11": "H161 1.48, C23 1.97, Si27 2.39, Si12 2.43", "Cl159": "H162 1.28", "H161": "Si11 1.48", "H162": "Cl159 1.28"}, "loewdin_charges_e": {"Si11": 0.4, "Cl159": -0.19, "H161": -0.04, "H162": 0.26, "mean of all atoms": 0.04}, "gap_eV": {"r²SCAN+rVV10": 1.71, "HSE06-D3(BJ)": 2.18}, "dipole_e_Å": -1.26}, {"state": "the surface after the step", "is": "a minimum", "lengths_Å": {"H161–Si11": 1.48}, "stiff_vibrations_per_cm": [2208], "bonded_neighbours_Å": {"Si11": "H161 1.48, C23 1.97, Si27 2.40, Si12 2.43", "H161": "Si11 1.48"}, "loewdin_charges_e": {"Si11": 0.4, "H161": -0.03, "mean of all atoms": 0.04}, "gap_eV": {"r²SCAN+rVV10": 1.71, "HSE06-D3(BJ)": 2.19}, "band_edges_from_the_vacuum_eV": {"r²SCAN+rVV10": {"highest_filled": -6.33, "lowest_empty": -4.61}, "HSE06-D3(BJ)": {"highest_filled": -6.66, "lowest_empty": -4.48}}, "dipole_e_Å": -1.15}, {"state": "the leaving gas", "is": "a molecule of HCl", "lengths_Å": {"H162–Cl159": 1.28}, "stiff_vibrations_per_cm": [2970], "bonded_neighbours_Å": {"Cl159": "H162 1.28", "H162": "Cl159 1.28"}, "loewdin_charges_e": {"Cl159": -0.19, "H162": 0.28, "mean of all atoms": 0.05}, "homo_lumo_gap_eV": {"r²SCAN+rVV10": 7.77, "HSE06-D3(BJ)": 8.29}}]}, "structures": {"about": "Positions in Å of the reacting groups and the atoms that hold them, with the vacuum along +z. The slab is periodic in its plane, so two bonded atoms may be printed a cell apart. The minima and saddles are r²SCAN+rVV10's.", "the path's start": "Si11 8.26 7.39 14.60; Si12 10.67 7.62 14.90; C23 7.87 5.77 13.56; Si27 7.75 9.52 13.66; Cl159 7.33 7.42 16.43; H161 9.35 5.85 19.11; H162 8.64 5.75 19.30", "the saddle": "Si11 8.36 7.38 14.51; Si12 10.76 7.62 14.80; C23 7.90 5.77 13.54; Si27 7.77 9.55 13.71; Cl159 5.97 7.54 15.69; H161 8.47 7.08 16.16; H162 7.57 7.21 16.17", "the path's end": "Si11 8.25 7.35 14.62; Si12 10.65 7.62 14.90; C23 7.88 5.76 13.51; Si27 7.75 9.51 13.70; Cl159 7.59 7.26 18.90; H161 7.60 7.21 15.94; H162 7.88 6.21 18.23"}, "run_times": ["relaxations with the learned potential PET-MAD and D3(BJ) (160 atoms): 43 s on 8 vCPUs (AMD EPYC).", "search for the step's paths with the learned potential PET-MAD and D3(BJ) (162 atoms): 1,409 s on 16 vCPUs (AMD EPYC).", "r²SCAN+rVV10 relaxation in our DFT code, with the learned potential PET-MAD choosing the steps, 3 runs (160 to 162 atoms): 65 to 88 s each on 16 vCPUs (AMD EPYC).", "r²SCAN+rVV10 single point in our DFT code, with a search for lower electronic states, 6 runs (160 to 162 atoms): 129 to 154 s each on 16 vCPUs (AMD EPYC).", "r²SCAN+rVV10 relaxation of a molecule in our DFT code, with the learned potential PET-MAD choosing the steps, 2 runs (2 atoms): 15 to 19 s each on 8 vCPUs (AMD EPYC).", "r²SCAN+rVV10 single point of a molecule in our DFT code, with a search for lower electronic states, 2 runs (2 atoms): 18 to 29 s each on 8 vCPUs (AMD EPYC).", "r²SCAN+rVV10 search for saddles and their ends in our DFT code, with the learned potential PET-MAD choosing the steps (162 atoms): 658 s on 16 vCPUs (AMD EPYC).", "rev-vdW-DF2 single point of a molecule in our DFT code, with a search for lower electronic states, 2 runs (2 atoms): 9 to 16 s each on 8 vCPUs (AMD EPYC).", "RPBE single point of a molecule in our DFT code, with a search for lower electronic states, 2 runs (2 atoms): 6 to 11 s each on 8 vCPUs (AMD EPYC).", "HSE06-D3(BJ) single point of a molecule in our DFT code, with a search for lower electronic states, 2 runs (2 atoms): 9 to 20 s each on 8 vCPUs (AMD EPYC).", "ωB97M-V single point of a molecule in our DFT code, with a search for lower electronic states, 2 runs (2 atoms): 22 to 41 s each on 8 vCPUs (AMD EPYC).", "rev-vdW-DF2 single point in our DFT code, with a search for lower electronic states (160 atoms): 89 s on 16 vCPUs (AMD EPYC).", "RPBE single point in our DFT code, with a search for lower electronic states (160 atoms): 72 s on 16 vCPUs (AMD EPYC).", "HSE06-D3(BJ) single point in our DFT code, with a search for lower electronic states (160 atoms): 22 s on one H200.", "ωB97M-V single point in our DFT code, with a search for lower electronic states (160 atoms): 73 s on one H200.", "rev-vdW-DF2 single points on 4 structures in our DFT code, with a search for lower electronic states (162 atoms): 406 s on 16 vCPUs (AMD EPYC).", "RPBE single points on 4 structures in our DFT code, with a search for lower electronic states (162 atoms): 300 s on 16 vCPUs (AMD EPYC).", "HSE06-D3(BJ) single points on 4 structures in our DFT code, with a search for lower electronic states (162 atoms): 101 s on one H200.", "ωB97M-V single points on 4 structures in our DFT code, with a search for lower electronic states (162 atoms): 266 s on one H200.", "r²SCAN+rVV10 force constants by finite differences in our DFT code, 5 runs (160 to 162 atoms): 469 to 1,214 s each on 16 vCPUs (AMD EPYC, Intel Xeon).", "r²SCAN+rVV10 force constants by finite differences in our DFT code, 2 runs (2 atoms): 22 to 38 s each on 8 vCPUs (AMD EPYC).", "single points of a molecule or a capped cluster in HSE06-D3(BJ), ωB97M-V, r²SCAN+rVV10, in a triple-zeta basis, in our DFT code, 7 runs (2 to 16 atoms): 5 to 14 s each on 8 vCPUs (AMD EPYC).", "CCSD(T) of a molecule or a capped cluster in a triple-zeta basis, with MP2 in a quadruple-zeta one, in our DFT code, 7 runs (2 to 16 atoms): 5 to 84 s each on 8 vCPUs (AMD EPYC)."]}